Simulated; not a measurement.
{"material": "amorphous Si₀.₈Ta₀.₂O₁.₈N₀.₂ on 4H-SiC", "family": "amorphous insulators on GaN and silicon carbide", "design": {"channel": "4H-SiC", "host": "Si", "guest": "Ta", "share": 0.2, "nitrogen": 0.1}, "what": "one periodic stack of amorphous Si₀.₈Ta₀.₂O₁.₈N₀.₂ and 4H-SiC(0001), with two interfaces", "formula": "Ta7C120H24N9O72Si148", "method": "Quenched from the melt with the learned potential PET-MAD, and partly relaxed in r²SCAN with the channel's inner planes held. The barriers use this stack's line-up, HSE06 edges for the channel, and dielectric-dependent PBE0 edges for the vibrating glass. The channel is two mirrored halves, whose backs are capped with hydrogen and face each other across a gap.", "check_against_measurements": {"summary": "Barriers for holes were compared with 18 photoemission values from three groups, mostly of simple oxides on GaN. A change of insulator within one group's values was 0.63 eV off, against 1.03 eV for predicting no change, but among the metal oxides alone it was hardly better than predicting no change. Barriers for electrons failed the same check (1.6 eV off, no better than no change), and oxynitrides, the interface's own dipole and the other properties are unchecked.", "properties": {"barrier for holes": {"bar": "missed, with an error in a change of 0.63 eV, where 0.5 was allowed and predicting no change gives 1.03", "least_change_taken_as_resolved": "0.65 eV"}}, "failed": {"barrier for electrons": "an error in a change of 1.63 eV, against a bar of 0.50 and 1.60 for predicting no change"}}, "known_limit": "Against 12 measured cases on GaN and SiC, ten of this method's conduction edges were within about 0.8 eV, as often high as low. MgO's was about 3 eV too low, and that of an oxide of Al and Ti 1.5 eV too high. So a change in the barrier for electrons between insulators was no better than predicting none.", "caveats": ["By our own rule, a cell is partly crystallised if its cations' strongest Bragg peak is over half a perfect crystal's. Glassy ones have 0.15 to 0.4 of it, and some lie between.", "The hybrid's gaps of these glasses can miss those of real films by about 2 eV either way. Silica's is 9.9 eV against a measured 8.9 (Afanas'ev and Stesmans, 2000), and MgO's barriers on GaN are 2.3 eV for holes and 0.1 for electrons, against a measured 1.2 and 2.8 (Supardan and colleagues, 2019)."], "against_photoemission": "This very pair wasn't compared. In the check's SiO₂ on 4H-SiC, the insulator's conduction edge over the channel's valence edge is 0.13 eV above one group's measured value, and the barrier for holes is 0.88 eV above one group's measured value. Nitrogen moves the valence edge, and this design may miss by another amount.", "quench_ps": 13.8, "partly_crystallised": false, "strongest_bragg_peak_of_the_cations": 0.248, "barriers_ev": {"electrons": 1.292, "holes": 2.985}, "r2scan_gap_at_one_k_point_ev": 1.266, "largest_force_left_ev_angstrom": 0.052, "structure_from_learned_potential": {"lattice_angstrom": [[9.228, 5.328, 0.0], [-9.228, 5.328, 0.0], [0.0, 0.0, 46.215]], "sites_fractional": [["Si", 0.0058, 0.5064, 0.5932], ["Si", 0.1695, 0.8354, 0.5923], ["Si", 0.0043, 0.0041, 0.5932], ["Si", 0.1752, 0.3407, 0.5936], ["Si", 0.3365, 0.6724, 0.5916], ["Si", 0.3385, 0.1775, 0.5932], ["Si", 0.5061, 0.5073, 0.5903], ["Si", 0.6707, 0.8411, 0.5937], ["Si", 0.5067, 0.0089, 0.5937], ["Si", 0.6683, 0.3354, 0.5923], ["Si", 0.84, 0.6744, 0.5953], ["Si", 0.8377, 0.1698, 0.5919], ["C", 0.1695, 0.6707, 0.5779], ["C", 0.3369, 0.0067, 0.5812], ["C", 0.1694, 0.1715, 0.5797], ["C", 0.337, 0.5059, 0.5783], ["C", 0.5039, 0.8392, 0.5796], ["C", 0.5042, 0.3382, 0.5781], ["C", 0.6741, 0.6753, 0.5804], ["C", 0.8378, 0.0029, 0.579], ["C", 0.6718, 0.1718, 0.5783], ["C", 0.8369, 0.5054, 0.581], ["C", 0.0041, 0.8375, 0.5796], ["C", 0.0058, 0.3385, 0.5808], ["Si", 0.1668, 0.6672, 0.5379], ["Si", 0.334, 0.0013, 0.5391], ["Si", 0.1669, 0.1674, 0.5387], ["Si", 0.3333, 0.5007, 0.538], ["Si", 0.5009, 0.8345, 0.5387], ["Si", 0.5004, 0.3335, 0.5379], ["Si", 0.6686, 0.6688, 0.5388], ["Si", 0.8338, 0.0, 0.5384], ["Si", 0.6673, 0.1673, 0.5382], ["Si", 0.834, 0.5013, 0.5392], ["Si", 0.0003, 0.8337, 0.5387], ["Si", 0.0012, 0.3343, 0.5389], ["C", 0.1667, 0.5, 0.525], ["C", 0.3333, 0.8333, 0.525], ["C", 0.1667, 1.0, 0.525], ["C", 0.3333, 0.3333, 0.525], ["C", 0.5, 0.6667, 0.525], ["C", 0.5, 0.1667, 0.525], ["C", 0.6667, 0.5, 0.525], ["C", 0.8333, 0.8333, 0.525], ["C", 0.6667, 1.0, 0.525], ["C", 0.8333, 0.3333, 0.525], ["C", 0.0, 0.6667, 0.525], ["C", 0.0, 0.1667, 0.525], ["Si", 0.1667, 0.5, 0.484], ["Si", 0.3333, 0.8333, 0.484], ["Si", 0.1667, 1.0, 0.484], ["Si", 0.3333, 0.3333, 0.484], ["Si", 0.5, 0.6667, 0.484], ["Si", 0.5, 0.1667, 0.484], ["Si", 0.6667, 0.5, 0.484], ["Si", 0.8333, 0.8333, 0.484], ["Si", 0.6667, 1.0, 0.484], ["Si", 0.8333, 0.3333, 0.484], ["Si", 0.0, 0.6667, 0.484], ["Si", 0.0, 0.1667, 0.484], ["C", 0.1667, 0.6667, 0.4704], ["C", 0.3333, 0.0, 0.4704], ["C", 0.1667, 0.1667, 0.4704], ["C", 0.3333, 0.5, 0.4704], ["C", 0.5, 0.8333, 0.4704], ["C", 0.5, 0.3333, 0.4704], ["C", 0.6667, 0.6667, 0.4704], ["C", 0.8333, 0.0, 0.4704], ["C", 0.6667, 0.1667, 0.4704], ["C", 0.8333, 0.5, 0.4704], ["C", 0.0, 0.8333, 0.4704], ["C", 0.0, 0.3333, 0.4704], ["Si", 0.1667, 0.6667, 0.4295], ["Si", 0.3333, 0.0, 0.4295], ["Si", 0.1667, 0.1667, 0.4295], ["Si", 0.3333, 0.5, 0.4295], ["Si", 0.5, 0.8333, 0.4295], ["Si", 0.5, 0.3333, 0.4295], ["Si", 0.6667, 0.6667, 0.4295], ["Si", 0.8333, 0.0, 0.4295], ["Si", 0.6667, 0.1667, 0.4295], ["Si", 0.8333, 0.5, 0.4295], ["Si", 0.0, 0.8333, 0.4295], ["Si", 0.0, 0.3333, 0.4295], ["C", 1.0, 0.5, 0.416], ["C", 0.1667, 0.8333, 0.416], ["C", 0.0, 0.0, 0.416], ["C", 0.1667, 0.3333, 0.416], ["C", 0.3333, 0.6667, 0.416], ["C", 0.3333, 0.1667, 0.416], ["C", 0.5, 0.5, 0.416], ["C", 0.6667, 0.8333, 0.416], ["C", 0.5, 1.0, 0.416], ["C", 0.6667, 0.3333, 0.416], ["C", 0.8333, 0.6667, 0.416], ["C", 0.8333, 0.1667, 0.416], ["Si", 1.0, 0.5, 0.375], ["Si", 0.1667, 0.8333, 0.375], ["Si", 0.0, 0.0, 0.375], ["Si", 0.1667, 0.3333, 0.375], ["Si", 0.3333, 0.6667, 0.375], ["Si", 0.3333, 0.1667, 0.375], ["Si", 0.5, 0.5, 0.375], ["Si", 0.6667, 0.8333, 0.375], ["Si", 0.5, 1.0, 0.375], ["Si", 0.6667, 0.3333, 0.375], ["Si", 0.8333, 0.6667, 0.375], ["Si", 0.8333, 0.1667, 0.375], ["C", 0.1667, 0.6667, 0.3614], ["C", 0.3333, 0.0, 0.3614], ["C", 0.1667, 0.1667, 0.3614], ["C", 0.3333, 0.5, 0.3614], ["C", 0.5, 0.8333, 0.3614], ["C", 0.5, 0.3333, 0.3614], ["C", 0.6667, 0.6667, 0.3614], ["C", 0.8333, 0.0, 0.3614], ["C", 0.6667, 0.1667, 0.3614], ["C", 0.8333, 0.5, 0.3614], ["C", 0.0, 0.8333, 0.3614], ["C", 0.0, 0.3333, 0.3614], ["H", 0.1667, 0.6667, 0.3382], ["H", 0.3333, 0.0, 0.3382], ["H", 0.1667, 0.1667, 0.3382], ["H", 0.3333, 0.5, 0.3382], ["H", 0.5, 0.8333, 0.3382], ["H", 0.5, 0.3333, 0.3382], ["H", 0.6667, 0.6667, 0.3382], ["H", 0.8333, 0.0, 0.3382], ["H", 0.6667, 0.1667, 0.3382], ["H", 0.8333, 0.5, 0.3382], ["H", 0.0, 0.8333, 0.3382], ["H", 0.0, 0.3333, 0.3382], ["Si", 0.9987, 0.4999, 0.9998], ["Si", 0.1689, 0.8356, 0.0023], ["Si", 0.9995, 0.007, 0.9997], ["Si", 0.165, 0.3364, 0.0005], ["Si", 0.3316, 0.6655, 0.9996], ["Si", 0.3293, 0.1682, 0.0052], ["Si", 0.501, 0.4992, 0.9988], ["Si", 0.6639, 0.8334, 0.996], ["Si", 0.4981, 0.9982, 0.002], ["Si", 0.6586, 0.3253, 0.9982], ["Si", 0.8373, 0.6723, 0.996], ["Si", 0.8349, 0.1656, 0.9993], ["C", 0.165, 0.6664, 0.014], ["C", 0.3332, 0.0007, 0.0165], ["C", 0.1633, 0.1703, 0.0151], ["C", 0.3351, 0.501, 0.0132], ["C", 0.4975, 0.8312, 0.013], ["C", 0.5008, 0.3347, 0.0142], ["C", 0.6689, 0.6673, 0.0112], ["C", 0.8305, 0.9986, 0.0133], ["C", 0.6676, 0.1659, 0.0129], ["C", 0.829, 0.4994, 0.0103], ["C", 0.9999, 0.8366, 0.0121], ["C", 0.9975, 0.3345, 0.0144], ["Si", 0.1667, 0.6664, 0.0546], ["Si", 0.3333, 0.9995, 0.056], ["Si", 0.1651, 0.1674, 0.0552], ["Si", 0.334, 0.5003, 0.0542], ["Si", 0.4998, 0.8325, 0.054], ["Si", 0.5012, 0.3345, 0.0548], ["Si", 0.6677, 0.6673, 0.053], ["Si", 0.8324, 0.9994, 0.0539], ["Si", 0.6675, 0.1668, 0.0542], ["Si", 0.8321, 0.5, 0.0532], ["Si", 0.9989, 0.8337, 0.0539], ["Si", 0.9994, 0.3333, 0.0546], ["C", 0.1667, 0.5, 0.068], ["C", 0.3333, 0.8333, 0.068], ["C", 0.1667, 1.0, 0.068], ["C", 0.3333, 0.3333, 0.068], ["C", 0.5, 0.6667, 0.068], ["C", 0.5, 0.1667, 0.068], ["C", 0.6667, 0.5, 0.068], ["C", 0.8333, 0.8333, 0.068], ["C", 0.6667, 1.0, 0.068], ["C", 0.8333, 0.3333, 0.068], ["C", 0.0, 0.6667, 0.068], ["C", 0.0, 0.1667, 0.068], ["Si", 0.1667, 0.5, 0.109], ["Si", 0.3333, 0.8333, 0.109], ["Si", 0.1667, 1.0, 0.109], ["Si", 0.3333, 0.3333, 0.109], ["Si", 0.5, 0.6667, 0.109], ["Si", 0.5, 0.1667, 0.109], ["Si", 0.6667, 0.5, 0.109], ["Si", 0.8333, 0.8333, 0.109], ["Si", 0.6667, 1.0, 0.109], ["Si", 0.8333, 0.3333, 0.109], ["Si", 0.0, 0.6667, 0.109], ["Si", 0.0, 0.1667, 0.109], ["C", 0.1667, 0.6667, 0.1226], ["C", 0.3333, 0.0, 0.1226], ["C", 0.1667, 0.1667, 0.1226], ["C", 0.3333, 0.5, 0.1226], ["C", 0.5, 0.8333, 0.1226], ["C", 0.5, 0.3333, 0.1226], ["C", 0.6667, 0.6667, 0.1226], ["C", 0.8333, 0.0, 0.1226], ["C", 0.6667, 0.1667, 0.1226], ["C", 0.8333, 0.5, 0.1226], ["C", 0.0, 0.8333, 0.1226], ["C", 0.0, 0.3333, 0.1226], ["Si", 0.1667, 0.6667, 0.1635], ["Si", 0.3333, 0.0, 0.1635], ["Si", 0.1667, 0.1667, 0.1635], ["Si", 0.3333, 0.5, 0.1635], ["Si", 0.5, 0.8333, 0.1635], ["Si", 0.5, 0.3333, 0.1635], ["Si", 0.6667, 0.6667, 0.1635], ["Si", 0.8333, 0.0, 0.1635], ["Si", 0.6667, 0.1667, 0.1635], ["Si", 0.8333, 0.5, 0.1635], ["Si", 0.0, 0.8333, 0.1635], ["Si", 0.0, 0.3333, 0.1635], ["C", 1.0, 0.5, 0.1769], ["C", 0.1667, 0.8333, 0.1769], ["C", 0.0, 0.0, 0.1769], ["C", 0.1667, 0.3333, 0.1769], ["C", 0.3333, 0.6667, 0.1769], ["C", 0.3333, 0.1667, 0.1769], ["C", 0.5, 0.5, 0.1769], ["C", 0.6667, 0.8333, 0.1769], ["C", 0.5, 1.0, 0.1769], ["C", 0.6667, 0.3333, 0.1769], ["C", 0.8333, 0.6667, 0.1769], ["C", 0.8333, 0.1667, 0.1769], ["Si", 1.0, 0.5, 0.2179], ["Si", 0.1667, 0.8333, 0.2179], ["Si", 0.0, 0.0, 0.2179], ["Si", 0.1667, 0.3333, 0.2179], ["Si", 0.3333, 0.6667, 0.2179], ["Si", 0.3333, 0.1667, 0.2179], ["Si", 0.5, 0.5, 0.2179], ["Si", 0.6667, 0.8333, 0.2179], ["Si", 0.5, 1.0, 0.2179], ["Si", 0.6667, 0.3333, 0.2179], ["Si", 0.8333, 0.6667, 0.2179], ["Si", 0.8333, 0.1667, 0.2179], ["C", 0.1667, 0.6667, 0.2316], ["C", 0.3333, 0.0, 0.2316], ["C", 0.1667, 0.1667, 0.2316], ["C", 0.3333, 0.5, 0.2316], ["C", 0.5, 0.8333, 0.2316], ["C", 0.5, 0.3333, 0.2316], ["C", 0.6667, 0.6667, 0.2316], ["C", 0.8333, 0.0, 0.2316], ["C", 0.6667, 0.1667, 0.2316], ["C", 0.8333, 0.5, 0.2316], ["C", 0.0, 0.8333, 0.2316], ["C", 0.0, 0.3333, 0.2316], ["H", 0.1667, 0.6667, 0.2547], ["H", 0.3333, 0.0, 0.2547], ["H", 0.1667, 0.1667, 0.2547], ["H", 0.3333, 0.5, 0.2547], ["H", 0.5, 0.8333, 0.2547], ["H", 0.5, 0.3333, 0.2547], ["H", 0.6667, 0.6667, 0.2547], ["H", 0.8333, 0.0, 0.2547], ["H", 0.6667, 0.1667, 0.2547], ["H", 0.8333, 0.5, 0.2547], ["H", 0.0, 0.8333, 0.2547], ["H", 0.0, 0.3333, 0.2547], ["O", 0.0405, 0.587, 0.7869], ["O", 0.1926, 0.6842, 0.6752], ["O", 0.2569, 0.5799, 0.7614], ["Ta", 0.2894, 0.1889, 0.841], ["Si", 0.9103, 0.7567, 0.9273], ["Ta", 0.1726, 0.3508, 0.8969], ["N", 0.8566, 0.8734, 0.6859], ["O", 0.0409, 0.0733, 0.7764], ["Si", 0.4081, 0.9657, 0.8061], ["O", 0.0323, 0.5278, 0.6286], ["O", 0.6301, 0.0893, 0.8636], ["N", 0.408, 0.098, 0.8292], ["Si", 0.6817, 0.0147, 0.6418], ["Si", 0.6403, 0.4613, 0.8281], ["N", 0.2194, 0.3485, 0.8558], ["O", 0.3042, 0.6387, 0.9642], ["O", 0.72, 0.37, 0.6818], ["Si", 0.2695, 0.079, 0.6962], ["O", 0.0883, 0.869, 0.9213], ["O", 0.319, 0.1507, 0.9703], ["O", 0.5711, 0.3784, 0.9167], ["O", 0.2101, 0.3303, 0.7998], ["O", 0.4975, 0.5015, 0.6252], ["N", 0.6514, 0.8326, 0.961], ["Si", 0.3608, 0.3654, 0.6408], ["O", 0.0608, 0.5031, 0.7188], ["O", 0.1021, 0.058, 0.8282], ["Si", 0.3277, 0.9244, 0.7405], ["Si", 0.4004, 0.6324, 0.7803], ["Si", 0.7756, 0.5137, 0.7008], ["O", 0.6555, 0.3232, 0.6274], ["O", 0.0054, 0.9958, 0.6289], ["O", 0.4785, 0.3901, 0.7298], ["O", 0.4802, 0.9436, 0.7294], ["N", 0.1457, 0.3397, 0.9633], ["O", 0.8563, 0.1693, 0.9638], ["Si", 0.6646, 0.8071, 0.9269], ["Si", 0.1772, 0.6722, 0.6409], ["Si", 0.0988, 0.6556, 0.7046], ["N", 0.4541, 0.3947, 0.8302], ["O", 0.6319, 0.2954, 0.963], ["O", 0.8556, 0.6962, 0.6306], ["Si", 0.9045, 0.6485, 0.8675], ["O", 0.9855, 0.8152, 0.8024], ["Si", 0.0023, 0.1761, 0.949], ["N", 0.0201, 0.1856, 0.9127], ["O", 0.0184, 0.5078, 0.9642], ["O", 0.3345, 0.9494, 0.7749], ["O", 0.2659, 0.1247, 0.8796], ["O", 0.3482, 0.2129, 0.6284], ["N", 0.6018, 0.0526, 0.8074], ["O", 0.4232, 0.139, 0.6788], ["O", 0.9456, 0.6424, 0.6932], ["Ta", 0.9683, 0.8557, 0.6583], ["O", 0.3791, 0.0896, 0.9259], ["O", 0.5017, 0.8014, 0.7728], ["O", 0.2087, 0.3523, 0.6289], ["Si", 0.1658, 0.4629, 0.7367], ["O", 0.5709, 0.6356, 0.9156], ["O", 0.674, 0.8663, 0.6295], ["O", 0.4894, 0.5554, 0.7712], ["O", 0.0718, 0.305, 0.7505], ["O", 0.7614, 0.7215, 0.7443], ["Ta", 0.0776, 0.7063, 0.8149], ["O", 0.1504, 0.9417, 0.6785], ["Si", 0.7558, 0.0493, 0.7938], ["O", 0.632, 0.1539, 0.9151], ["Ta", 0.639, 0.525, 0.7556], ["Si", 0.3546, 0.3689, 0.7067], ["O", 0.8108, 0.9391, 0.8083], ["O", 0.6202, 0.9, 0.9043], ["O", 0.1942, 0.8591, 0.9668], ["O", 0.286, 0.812, 0.8206], ["Si", 0.7362, 0.7613, 0.7102], ["Ta", 0.2199, 0.9389, 0.891], ["O", 0.9781, 0.5771, 0.8471], ["O", 0.732, 0.0194, 0.7588], ["O", 0.684, 0.5989, 0.696], ["O", 0.8288, 0.1516, 0.627], ["Si", 0.5867, 0.893, 0.7435], ["O", 0.3387, 0.38, 0.9157], ["O", 0.7617, 0.4705, 0.7347], ["O", 0.0108, 0.0393, 0.9645], ["O", 0.3857, 0.9167, 0.8895], ["O", 0.2837, 0.4667, 0.7143], ["O", 0.3192, 0.6757, 0.627], ["O", 0.4727, 0.0035, 0.9669], ["O", 0.8649, 0.6881, 0.9598], ["Si", 0.3173, 0.4398, 0.8263], ["O", 0.3044, 0.0502, 0.7283], ["O", 0.675, 0.3315, 0.8364], ["O", 0.4996, 0.4804, 0.9637], ["O", 0.1907, 0.7769, 0.7285], ["O", 0.8303, 0.8428, 0.9174], ["Si", 0.5941, 0.1571, 0.8359], ["O", 0.6863, 0.0847, 0.6738], ["Ta", 0.5973, 0.1961, 0.6603], ["Si", 0.0586, 0.2338, 0.7817], ["Si", 0.5613, 0.2363, 0.9313], ["O", 0.8786, 0.6322, 0.902], ["O", 0.2261, 0.2014, 0.7019], ["Si", 0.5685, 0.0101, 0.8945], ["O", 0.9073, 0.2062, 0.7972], ["O", 0.7511, 0.5986, 0.8498], ["O", 0.0623, 0.8189, 0.8653], ["O", 0.4107, 0.4064, 0.6735], ["O", 0.1627, 0.8106, 0.6281], ["O", 0.6133, 0.8063, 0.7176], ["O", 0.3664, 0.6019, 0.8151], ["Si", 0.1577, 0.5002, 0.951], ["Si", 0.4997, 0.4755, 0.9287], ["N", 0.5345, 0.0274, 0.6301], ["Si", 0.975, 0.9619, 0.8037], ["Si", 0.3304, 0.0145, 0.958], ["O", 0.1583, 0.5061, 0.9156], ["O", 0.688, 0.501, 0.7939]]}, "structure_after_r2scan": {"lattice_angstrom": [[9.228, 5.328, 0.0], [-9.228, 5.328, 0.0], [0.0, 0.0, 46.215]], "sites_fractional": [["Si", 0.0038, 0.5032, 0.5932], ["Si", 0.1679, 0.8326, 0.5924], ["Si", 0.0016, 0.0013, 0.5933], ["Si", 0.1728, 0.3379, 0.5935], ["Si", 0.3349, 0.6698, 0.5916], ["Si", 0.3361, 0.1744, 0.5932], ["Si", 0.5036, 0.5043, 0.5908], ["Si", 0.6687, 0.838, 0.5934], ["Si", 0.5046, 0.0053, 0.5933], ["Si", 0.6653, 0.3316, 0.5927], ["Si", 0.8373, 0.6704, 0.5949], ["Si", 0.8356, 0.167, 0.592], ["C", 0.1679, 0.6683, 0.578], ["C", 0.3348, 0.0041, 0.5812], ["C", 0.1671, 0.1685, 0.5798], ["C", 0.3356, 0.5038, 0.5785], ["C", 0.502, 0.8362, 0.5794], ["C", 0.5024, 0.3361, 0.5783], ["C", 0.6717, 0.672, 0.5805], ["C", 0.8362, 0.0008, 0.579], ["C", 0.6703, 0.1696, 0.5783], ["C", 0.8346, 0.5018, 0.5812], ["C", 0.0024, 0.835, 0.5798], ["C", 0.0037, 0.3358, 0.5808], ["Si", 0.1666, 0.6667, 0.5379], ["Si", 0.3336, 0.0009, 0.5391], ["Si", 0.1664, 0.1668, 0.5387], ["Si", 0.3332, 0.5005, 0.5381], ["Si", 0.5005, 0.8338, 0.5386], ["Si", 0.5002, 0.3332, 0.5381], ["Si", 0.668, 0.6681, 0.5389], ["Si", 0.8337, 0.9997, 0.5384], ["Si", 0.6671, 0.167, 0.5382], ["Si", 0.8335, 0.5004, 0.5392], ["Si", 0.0001, 0.8333, 0.5388], ["Si", 0.0008, 0.3337, 0.5389], ["C", 0.1667, 0.5, 0.525], ["C", 0.3333, 0.8333, 0.525], ["C", 0.1667, 1.0, 0.525], ["C", 0.3333, 0.3333, 0.525], ["C", 0.5, 0.6667, 0.525], ["C", 0.5, 0.1667, 0.525], ["C", 0.6667, 0.5, 0.525], ["C", 0.8333, 0.8333, 0.525], ["C", 0.6667, 1.0, 0.525], ["C", 0.8333, 0.3333, 0.525], ["C", 0.0, 0.6667, 0.525], ["C", 0.0, 0.1667, 0.525], ["Si", 0.1667, 0.5, 0.484], ["Si", 0.3333, 0.8333, 0.484], ["Si", 0.1667, 1.0, 0.484], ["Si", 0.3333, 0.3333, 0.484], ["Si", 0.5, 0.6667, 0.484], ["Si", 0.5, 0.1667, 0.484], ["Si", 0.6667, 0.5, 0.484], ["Si", 0.8333, 0.8333, 0.484], ["Si", 0.6667, 1.0, 0.484], ["Si", 0.8333, 0.3333, 0.484], ["Si", 0.0, 0.6667, 0.484], ["Si", 0.0, 0.1667, 0.484], ["C", 0.1667, 0.6667, 0.4704], ["C", 0.3333, 0.0, 0.4704], ["C", 0.1667, 0.1667, 0.4704], ["C", 0.3333, 0.5, 0.4704], ["C", 0.5, 0.8333, 0.4704], ["C", 0.5, 0.3333, 0.4704], ["C", 0.6667, 0.6667, 0.4704], ["C", 0.8333, 0.0, 0.4704], ["C", 0.6667, 0.1667, 0.4704], ["C", 0.8333, 0.5, 0.4704], ["C", 0.0, 0.8333, 0.4704], ["C", 0.0, 0.3333, 0.4704], ["Si", 0.1667, 0.6667, 0.4295], ["Si", 0.3333, 0.0, 0.4295], ["Si", 0.1667, 0.1667, 0.4295], ["Si", 0.3333, 0.5, 0.4295], ["Si", 0.5, 0.8333, 0.4295], ["Si", 0.5, 0.3333, 0.4295], ["Si", 0.6667, 0.6667, 0.4295], ["Si", 0.8333, 0.0, 0.4295], ["Si", 0.6667, 0.1667, 0.4295], ["Si", 0.8333, 0.5, 0.4295], ["Si", 0.0, 0.8333, 0.4295], ["Si", 0.0, 0.3333, 0.4295], ["C", 1.0, 0.5, 0.416], ["C", 0.1667, 0.8333, 0.416], ["C", 0.0, 0.0, 0.416], ["C", 0.1667, 0.3333, 0.416], ["C", 0.3333, 0.6667, 0.416], ["C", 0.3333, 0.1667, 0.416], ["C", 0.5, 0.5, 0.416], ["C", 0.6667, 0.8333, 0.416], ["C", 0.5, 1.0, 0.416], ["C", 0.6667, 0.3333, 0.416], ["C", 0.8333, 0.6667, 0.416], ["C", 0.8333, 0.1667, 0.416], ["Si", 1.0, 0.5, 0.375], ["Si", 0.1667, 0.8333, 0.375], ["Si", 0.0, 0.0, 0.375], ["Si", 0.1667, 0.3333, 0.375], ["Si", 0.3333, 0.6667, 0.375], ["Si", 0.3333, 0.1667, 0.375], ["Si", 0.5, 0.5, 0.375], ["Si", 0.6667, 0.8333, 0.375], ["Si", 0.5, 1.0, 0.375], ["Si", 0.6667, 0.3333, 0.375], ["Si", 0.8333, 0.6667, 0.375], ["Si", 0.8333, 0.1667, 0.375], ["C", 0.1667, 0.6667, 0.3614], ["C", 0.3333, 0.0, 0.3614], ["C", 0.1667, 0.1667, 0.3614], ["C", 0.3333, 0.5, 0.3614], ["C", 0.5, 0.8333, 0.3614], ["C", 0.5, 0.3333, 0.3614], ["C", 0.6667, 0.6667, 0.3614], ["C", 0.8333, 0.0, 0.3614], ["C", 0.6667, 0.1667, 0.3614], ["C", 0.8333, 0.5, 0.3614], ["C", 0.0, 0.8333, 0.3614], ["C", 0.0, 0.3333, 0.3614], ["H", 0.1667, 0.6667, 0.3382], ["H", 0.3333, 0.0, 0.3382], ["H", 0.1667, 0.1667, 0.3382], ["H", 0.3333, 0.5, 0.3382], ["H", 0.5, 0.8333, 0.3382], ["H", 0.5, 0.3333, 0.3382], ["H", 0.6667, 0.6667, 0.3382], ["H", 0.8333, 0.0, 0.3382], ["H", 0.6667, 0.1667, 0.3382], ["H", 0.8333, 0.5, 0.3382], ["H", 0.0, 0.8333, 0.3382], ["H", 0.0, 0.3333, 0.3382], ["Si", 0.9975, 0.4968, 0.9999], ["Si", 0.1661, 0.8318, 0.0025], ["Si", 0.9979, 0.0028, 0.0001], ["Si", 0.1635, 0.3328, 0.0008], ["Si", 0.3296, 0.6619, 0.9996], ["Si", 0.3285, 0.1654, 0.0048], ["Si", 0.4985, 0.495, 0.999], ["Si", 0.6626, 0.8293, 0.9964], ["Si", 0.4965, 0.9951, 0.002], ["Si", 0.6574, 0.3217, 0.9982], ["Si", 0.8341, 0.6665, 0.9966], ["Si", 0.8335, 0.1625, 0.9997], ["C", 0.1637, 0.6638, 0.014], ["C", 0.3316, 0.998, 0.0164], ["C", 0.1627, 0.167, 0.0151], ["C", 0.3338, 0.4981, 0.0132], ["C", 0.4962, 0.8282, 0.0128], ["C", 0.4996, 0.3314, 0.0141], ["C", 0.6668, 0.6633, 0.0113], ["C", 0.8291, 0.9954, 0.0134], ["C", 0.666, 0.1627, 0.0129], ["C", 0.8277, 0.4955, 0.0103], ["C", 0.9973, 0.8325, 0.0122], ["C", 0.9964, 0.3319, 0.0145], ["Si", 0.1665, 0.666, 0.0546], ["Si", 0.3331, 0.9992, 0.0559], ["Si", 0.1652, 0.167, 0.0552], ["Si", 0.3337, 0.4998, 0.0542], ["Si", 0.4993, 0.8319, 0.054], ["Si", 0.5009, 0.3338, 0.0547], ["Si", 0.6672, 0.6662, 0.0531], ["Si", 0.8321, 0.9987, 0.054], ["Si", 0.6672, 0.1661, 0.0542], ["Si", 0.8316, 0.4989, 0.0533], ["Si", 0.9984, 0.833, 0.054], ["Si", 0.9991, 0.3329, 0.0546], ["C", 0.1667, 0.5, 0.068], ["C", 0.3333, 0.8333, 0.068], ["C", 0.1667, 1.0, 0.068], ["C", 0.3333, 0.3333, 0.068], ["C", 0.5, 0.6667, 0.068], ["C", 0.5, 0.1667, 0.068], ["C", 0.6667, 0.5, 0.068], ["C", 0.8333, 0.8333, 0.068], ["C", 0.6667, 1.0, 0.068], ["C", 0.8333, 0.3333, 0.068], ["C", 0.0, 0.6667, 0.068], ["C", 0.0, 0.1667, 0.068], ["Si", 0.1667, 0.5, 0.109], ["Si", 0.3333, 0.8333, 0.109], ["Si", 0.1667, 1.0, 0.109], ["Si", 0.3333, 0.3333, 0.109], ["Si", 0.5, 0.6667, 0.109], ["Si", 0.5, 0.1667, 0.109], ["Si", 0.6667, 0.5, 0.109], ["Si", 0.8333, 0.8333, 0.109], ["Si", 0.6667, 1.0, 0.109], ["Si", 0.8333, 0.3333, 0.109], ["Si", 0.0, 0.6667, 0.109], ["Si", 0.0, 0.1667, 0.109], ["C", 0.1667, 0.6667, 0.1226], ["C", 0.3333, 0.0, 0.1226], ["C", 0.1667, 0.1667, 0.1226], ["C", 0.3333, 0.5, 0.1226], ["C", 0.5, 0.8333, 0.1226], ["C", 0.5, 0.3333, 0.1226], ["C", 0.6667, 0.6667, 0.1226], ["C", 0.8333, 0.0, 0.1226], ["C", 0.6667, 0.1667, 0.1226], ["C", 0.8333, 0.5, 0.1226], ["C", 0.0, 0.8333, 0.1226], ["C", 0.0, 0.3333, 0.1226], ["Si", 0.1667, 0.6667, 0.1635], ["Si", 0.3333, 0.0, 0.1635], ["Si", 0.1667, 0.1667, 0.1635], ["Si", 0.3333, 0.5, 0.1635], ["Si", 0.5, 0.8333, 0.1635], ["Si", 0.5, 0.3333, 0.1635], ["Si", 0.6667, 0.6667, 0.1635], ["Si", 0.8333, 0.0, 0.1635], ["Si", 0.6667, 0.1667, 0.1635], ["Si", 0.8333, 0.5, 0.1635], ["Si", 0.0, 0.8333, 0.1635], ["Si", 0.0, 0.3333, 0.1635], ["C", 1.0, 0.5, 0.1769], ["C", 0.1667, 0.8333, 0.1769], ["C", 0.0, 0.0, 0.1769], ["C", 0.1667, 0.3333, 0.1769], ["C", 0.3333, 0.6667, 0.1769], ["C", 0.3333, 0.1667, 0.1769], ["C", 0.5, 0.5, 0.1769], ["C", 0.6667, 0.8333, 0.1769], ["C", 0.5, 1.0, 0.1769], ["C", 0.6667, 0.3333, 0.1769], ["C", 0.8333, 0.6667, 0.1769], ["C", 0.8333, 0.1667, 0.1769], ["Si", 1.0, 0.5, 0.2179], ["Si", 0.1667, 0.8333, 0.2179], ["Si", 0.0, 0.0, 0.2179], ["Si", 0.1667, 0.3333, 0.2179], ["Si", 0.3333, 0.6667, 0.2179], ["Si", 0.3333, 0.1667, 0.2179], ["Si", 0.5, 0.5, 0.2179], ["Si", 0.6667, 0.8333, 0.2179], ["Si", 0.5, 1.0, 0.2179], ["Si", 0.6667, 0.3333, 0.2179], ["Si", 0.8333, 0.6667, 0.2179], ["Si", 0.8333, 0.1667, 0.2179], ["C", 0.1667, 0.6667, 0.2316], ["C", 0.3333, 0.0, 0.2316], ["C", 0.1667, 0.1667, 0.2316], ["C", 0.3333, 0.5, 0.2316], ["C", 0.5, 0.8333, 0.2316], ["C", 0.5, 0.3333, 0.2316], ["C", 0.6667, 0.6667, 0.2316], ["C", 0.8333, 0.0, 0.2316], ["C", 0.6667, 0.1667, 0.2316], ["C", 0.8333, 0.5, 0.2316], ["C", 0.0, 0.8333, 0.2316], ["C", 0.0, 0.3333, 0.2316], ["H", 0.1667, 0.6667, 0.2547], ["H", 0.3333, 0.0, 0.2547], ["H", 0.1667, 0.1667, 0.2547], ["H", 0.3333, 0.5, 0.2547], ["H", 0.5, 0.8333, 0.2547], ["H", 0.5, 0.3333, 0.2547], ["H", 0.6667, 0.6667, 0.2547], ["H", 0.8333, 0.0, 0.2547], ["H", 0.6667, 0.1667, 0.2547], ["H", 0.8333, 0.5, 0.2547], ["H", 0.0, 0.8333, 0.2547], ["H", 0.0, 0.3333, 0.2547], ["O", 0.0079, 0.5485, 0.7873], ["O", 0.1857, 0.6719, 0.6754], ["O", 0.2293, 0.5471, 0.7632], ["Ta", 0.2623, 0.1559, 0.8419], ["Si", 0.8979, 0.7333, 0.9272], ["Ta", 0.1635, 0.3369, 0.8969], ["N", 0.8447, 0.8552, 0.6864], ["O", 0.0162, 0.0428, 0.7764], ["Si", 0.3839, 0.9332, 0.8065], ["O", 0.0298, 0.5229, 0.6286], ["O", 0.6159, 0.0663, 0.8638], ["N", 0.3843, 0.0624, 0.8309], ["Si", 0.6782, 0.0081, 0.6415], ["Si", 0.6195, 0.4295, 0.8276], ["N", 0.2067, 0.3175, 0.8555], ["O", 0.3007, 0.6323, 0.9642], ["O", 0.7118, 0.3525, 0.6826], ["Si", 0.258, 0.0601, 0.6959], ["O", 0.0764, 0.8395, 0.921], ["O", 0.3199, 0.147, 0.9698], ["O", 0.5611, 0.3634, 0.917], ["O", 0.1854, 0.3002, 0.7995], ["O", 0.4925, 0.4959, 0.6258], ["N", 0.6507, 0.824, 0.9613], ["Si", 0.3544, 0.3594, 0.6409], ["O", 0.0489, 0.479, 0.7176], ["O", 0.0769, 0.0236, 0.8284], ["Si", 0.31, 0.9009, 0.7407], ["Si", 0.3794, 0.6029, 0.78], ["Si", 0.767, 0.4961, 0.7014], ["O", 0.6465, 0.3136, 0.6278], ["O", 0.9985, 0.9919, 0.6292], ["O", 0.4681, 0.3646, 0.7293], ["O", 0.4626, 0.9205, 0.7297], ["N", 0.143, 0.3338, 0.9634], ["O", 0.8541, 0.1643, 0.9643], ["Si", 0.6595, 0.7929, 0.9274], ["Si", 0.1743, 0.6669, 0.6409], ["Si", 0.0878, 0.6339, 0.7044], ["N", 0.4342, 0.3594, 0.829], ["O", 0.6306, 0.2882, 0.9629], ["O", 0.8502, 0.6875, 0.6306], ["Si", 0.886, 0.6198, 0.8676], ["O", 0.9597, 0.7827, 0.8019], ["Si", 0.9989, 0.1693, 0.9498], ["N", 0.0146, 0.1758, 0.9134], ["O", 0.0171, 0.5027, 0.9643], ["O", 0.315, 0.9276, 0.7751], ["O", 0.2379, 0.0937, 0.8805], ["O", 0.3435, 0.2075, 0.6286], ["N", 0.5771, 0.0174, 0.8081], ["O", 0.4127, 0.1228, 0.679], ["O", 0.9355, 0.6227, 0.6937], ["Ta", 0.9574, 0.8468, 0.6577], ["O", 0.3705, 0.075, 0.9254], ["O", 0.4768, 0.7722, 0.7722], ["O", 0.2039, 0.348, 0.6289], ["Si", 0.1454, 0.4344, 0.7372], ["O", 0.5613, 0.6215, 0.9161], ["O", 0.6726, 0.8609, 0.6294], ["O", 0.4702, 0.5296, 0.7695], ["O", 0.0448, 0.2755, 0.7505], ["O", 0.7469, 0.7025, 0.7446], ["Ta", 0.0507, 0.6724, 0.8144], ["O", 0.1371, 0.9237, 0.6783], ["Si", 0.7323, 0.0174, 0.7943], ["O", 0.6229, 0.1388, 0.9151], ["Ta", 0.6255, 0.5041, 0.7554], ["Si", 0.3434, 0.3486, 0.707], ["O", 0.7868, 0.9067, 0.8085], ["O", 0.6164, 0.8862, 0.9046], ["O", 0.189, 0.8542, 0.967], ["O", 0.2599, 0.7759, 0.8193], ["Si", 0.723, 0.7419, 0.7103], ["Ta", 0.2069, 0.9114, 0.8909], ["O", 0.9581, 0.5457, 0.8475], ["O", 0.7105, 0.9898, 0.7592], ["O", 0.6732, 0.579, 0.6967], ["O", 0.8243, 0.1468, 0.6272], ["Si", 0.5661, 0.8655, 0.7434], ["O", 0.3295, 0.3656, 0.9157], ["O", 0.753, 0.4534, 0.7354], ["O", 0.0087, 0.0337, 0.9649], ["O", 0.376, 0.8939, 0.8908], ["O", 0.2718, 0.4425, 0.7169], ["O", 0.3175, 0.673, 0.6271], ["O", 0.4688, 0.9978, 0.9668], ["O", 0.857, 0.6737, 0.9601], ["Si", 0.3004, 0.4075, 0.8254], ["O", 0.2862, 0.0253, 0.728], ["O", 0.6547, 0.2996, 0.835], ["O", 0.4924, 0.4705, 0.9639], ["O", 0.1743, 0.7505, 0.7295], ["O", 0.8228, 0.8237, 0.917], ["Si", 0.5715, 0.1252, 0.836], ["O", 0.6773, 0.0721, 0.6738], ["Ta", 0.5882, 0.1836, 0.6603], ["Si", 0.0339, 0.2035, 0.7815], ["Si", 0.5545, 0.2227, 0.9318], ["O", 0.8606, 0.6054, 0.9023], ["O", 0.2147, 0.1823, 0.7016], ["Si", 0.559, 0.992, 0.8953], ["O", 0.8839, 0.1746, 0.7978], ["O", 0.731, 0.5655, 0.8499], ["O", 0.0464, 0.7891, 0.8655], ["O", 0.3967, 0.395, 0.674], ["O", 0.1599, 0.8056, 0.6283], ["O", 0.5957, 0.7814, 0.7174], ["O", 0.3521, 0.5711, 0.8148], ["Si", 0.1548, 0.4932, 0.951], ["Si", 0.4904, 0.4608, 0.9291], ["N", 0.5309, 0.0189, 0.6298], ["Si", 0.9507, 0.9299, 0.8035], ["Si", 0.3256, 0.0072, 0.958], ["O", 0.1536, 0.4948, 0.9155], ["O", 0.6714, 0.4791, 0.7938]]}, "definitions": "The barrier for holes is the channel's valence edge less the insulator's, and that for electrons is the insulator's conduction edge less the channel's. By our own rule, the glass's valence edge passes over one filled level for every 20 anions, which in oxides usually puts it 0.2 to 0.7 eV under the highest, and with nitrogen can put it further. Its conduction edge passes over up to as many empty levels that are spread over fewer than ten atoms.", "run_times": ["r²SCAN and HSE06 on the channel's crystal (8 atoms): 8 s on 16 vCPUs (Intel Xeon).", "melt, quench and vibrations of the glass with PET-MAD, 6 runs (120 atoms): 2,368 to 2,620 s each on 4 vCPUs (AMD EPYC).", "r²SCAN relaxation of the glass in the DFT code, 6 runs (120 atoms): 159 to 442 s each on 16 vCPUs (AMD EPYC, Intel Xeon).", "levels of the glass in the DFT code, once with HSE06 and twice with dielectric-dependent PBE0, 6 runs (120 atoms): 275 to 693 s each on 16 vCPUs (AMD EPYC, Intel Xeon).", "melt and quench of the insulator on the channel with PET-MAD, 10 runs (284 atoms): 1,143 to 1,599 s each on 16 vCPUs (AMD EPYC).", "r²SCAN relaxation of the stack in the DFT code, 10 runs (380 atoms): 215 to 979 s each on 16 vCPUs (Intel Xeon)."]}